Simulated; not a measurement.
{"material": "amorphous SiO₂/largely crystalline HfO₂ with an oxide layer of 75% Li and 25% V", "family": "dipole layers between amorphous silica and largely crystalline hafnia", "design": {"dopant": "V", "codopant": "Li", "share": 75}, "added_cations_1e14_per_cm2": {"Li": 5.44, "V": 1.81}, "method": "Learned potentials made this structure. NEP89 quenched the two films, and PET-MAD relaxed them, and then, with every mass set to 25 u, melted the middle of the stack at 5000 K, held it at 3200 K for 4.5 ps, cooled it to 1400 K in 9 ps and then to 100 K, and relaxed it. r²SCAN at 500 eV (PAW, Γ point, dipole correction) then relaxed it for up to 12 steps, towards 0.12 eV/Å. Atoms tagged 0 stayed where the potentials put them, and those tagged 2 moved as one body. The undoped stacks' and crystalline oxides' values were calculated beforehand in the DFT code, with the same PAW files. A threshold shift is the vacuum step of a blank, which is the same stack with a layer of HfO₂, less this stack's.", "check_against_measurements": "This method missed its check: for six elements, differences between mean shifts were 0.32 V off, where 0.25 was allowed and predicting no change gives 0.44. That supports a large change's direction, and not its size. The other quantities are unchecked. No measured shift was compared for Li. No measured shift was compared for V.", "limits": "There is no silicon channel, gate metal or fixed charge, and the layer was put at the interface by hand. The potentials have no explicit long-range electrostatics. PET-MAD's energies favour large dipoles more than r²SCAN's do, so it probably exaggerates differences between layers. The slab's free faces can set its gap. The melt's height is fixed by an assumed volume for each oxide, which the added thickness mostly repeats.", "note": "This is one small glass. Its step scatters from glass to glass by 0.6 to 1.2 V, depending on the layer, so only the mean of many is a prediction. A state's shares are as the DFT code divides it among the atoms, and another division would give other shares.", "zero_of_the_shifts": "The blank only adds HfO₂ to HfO₂, which should shift nothing, yet its vacuum step lies 0.26 ± 0.05 V from that of the stack with no layer, for an unknown cause. So the zero of these shifts is unsure by about that much, and those from the blank were mostly more negative than the measured ones.", "threshold_shift_of_all_cells_V": {"mean": -0.813, "standard_error": 0.087, "cells": 126, "mean_from_the_stack_with_no_layer": -0.547}, "r2SCAN": {"vacuum_step_hafnia_less_silica_eV": 0.262, "slab_gap_eV": 2.534, "highest_filled_state_shares": {"O": 0.96, "Si": 0.0, "Hf": 0.04, "Li": 0.0, "V": 0.0}, "lowest_empty_state_shares": {"O": 0.27, "Si": 0.01, "Hf": 0.03, "Li": 0.01, "V": 0.69}, "threshold_shift_V": -1.407, "largest_force_left_eV_per_angstrom": 0.047, "dopants": {"Li": {"effective_coordination_number": 3.42, "oxygen_bond_angstrom": 1.972, "share_of_its_oxygens_on_Si": 0.63, "share_of_its_oxygens_on_Hf": 0.58}, "V": {"effective_coordination_number": 3.79, "oxygen_bond_angstrom": 1.716, "share_of_its_oxygens_on_Si": 0.12, "share_of_its_oxygens_on_Hf": 0.62}}, "Si_O_Si_bridges": 42, "oxygens_on_one_Si": 12, "O_O_bonds": 0}, "structure_from_the_learned_potentials": {"cell_angstrom": [10.5, 10.5, 28.0], "elements": "O O O O O O O O O Si O O Si Si O Si Si Si O O O O O O O Si O O O O O Si O O O O O O O O O O Si Si Si O Si O O O Si O O O Si Si O O Si Si Si O Si O Si Si O O Si O Si Si O Hf O O Hf Hf Hf O O Hf Hf O O O O Hf O O O O Hf Hf Hf Hf Hf O O O O Hf Hf O O O Hf O Hf O O O Hf Hf O O Hf O O Hf O Hf O O O Hf Hf O O O O O O Hf O O O O O O O O O O Li O V O Li O O O V Li Li Li O O O Li", "tags": "0110111011010100010100100010011100100001110011011111110100010000010011112111221212211112112211111122211222221222112122222212122111112212221211111111111111111111", "positions_angstrom": [[2.528, 2.356, 7.773], [4.51, 2.508, 13.162], [6.676, 9.872, 12.072], [9.384, 2.866, 5.5], [2.606, 1.554, 11.645], [8.303, 1.415, 12.28], [0.95, 2.828, 15.78], [5.701, 1.542, 8.158], [2.572, 1.154, 14.329], [1.644, 8.174, 9.891], [9.777, 0.232, 5.77], [0.752, 8.368, 13.907], [1.121, 2.605, 8.547], [0.095, 9.786, 13.453], [4.651, 5.591, 5.231], [5.046, 5.304, 8.385], [5.757, 1.38, 6.546], [9.097, 8.869, 9.607], [10.267, 6.33, 7.586], [9.048, 9.447, 13.071], [6.161, 8.542, 7.888], [0.676, 4.146, 8.391], [5.198, 9.064, 10.256], [8.3, 8.687, 6.218], [2.06, 7.514, 8.371], [2.782, 2.344, 6.154], [10.368, 5.546, 14.9], [6.246, 7.569, 5.445], [6.214, 5.723, 7.353], [7.722, 7.939, 9.788], [10.436, 8.083, 10.016], [7.932, 2.877, 11.734], [2.756, 3.814, 5.467], [6.211, 10.37, 6.071], [7.421, 2.647, 10.162], [10.495, 1.789, 7.706], [9.468, 9.701, 8.225], [2.093, 6.323, 6.061], [4.251, 1.66, 5.932], [5.314, 1.277, 10.606], [0.846, 1.818, 9.961], [9.298, 3.715, 11.965], [6.706, 8.83, 6.391], [8.045, 3.649, 6.087], [5.308, 10.299, 11.333], [4.217, 10.377, 12.531], [3.29, 5.213, 6.049], [6.592, 7.94, 15.08], [8.789, 10.184, 10.524], [5.24, 6.573, 9.444], [3.488, 1.293, 13.002], [5.326, 3.907, 9.268], [6.453, 2.85, 15.678], [8.874, 2.909, 14.703], [1.117, 7.121, 7.1], [8.185, 10.351, 12.069], [1.428, 1.684, 5.506], [7.371, 4.934, 5.258], [9.78, 4.975, 8.352], [1.552, 0.598, 10.892], [6.162, 5.963, 5.748], [6.855, 2.518, 6.11], [9.676, 9.382, 6.654], [8.59, 4.231, 7.527], [10.389, 1.69, 6.074], [6.066, 7.996, 9.389], [3.717, 4.89, 7.579], [0.492, 8.458, 6.408], [1.305, 1.288, 15.386], [9.3, 5.312, 9.803], [5.897, 2.391, 9.544], [6.624, 6.578, 14.233], [3.588, 9.061, 22.769], [8.823, 4.758, 13.682], [0.133, 5.293, 19.094], [1.886, 5.13, 17.145], [1.838, 2.661, 22.339], [1.839, 7.91, 22.337], [7.086, 4.539, 17.267], [7.09, 6.62, 22.706], [2.34, 7.423, 11.065], [3.588, 5.246, 21.239], [5.339, 7.909, 22.338], [8.928, 5.604, 17.145], [8.911, 8.546, 16.997], [5.681, 3.21, 18.088], [7.103, 5.58, 19.052], [0.092, 10.496, 21.238], [0.306, 7.808, 18.478], [2.212, 5.918, 13.684], [0.086, 3.811, 22.763], [5.337, 9.376, 20.95], [0.01, 4.164, 17.369], [5.228, 1.226, 18.517], [5.225, 6.942, 18.657], [1.845, 1.111, 18.597], [3.851, 4.179, 17.449], [7.137, 0.611, 19.157], [0.089, 6.622, 22.705], [3.59, 1.371, 22.712], [1.839, 4.125, 20.947], [7.154, 9.331, 16.457], [5.381, 3.927, 14.221], [8.841, 9.38, 20.946], [1.841, 1.398, 20.757], [8.842, 6.651, 20.751], [8.838, 2.659, 22.332], [0.09, 9.063, 22.763], [8.972, 1.422, 18.651], [7.086, 3.81, 22.759], [5.335, 1.397, 20.751], [7.09, 1.37, 22.702], [8.873, 7.124, 18.427], [1.866, 6.632, 18.645], [5.338, 6.648, 20.754], [0.665, 10.434, 12.066], [5.337, 2.66, 22.332], [8.838, 4.128, 20.944], [8.844, 1.4, 20.75], [0.088, 5.245, 21.237], [1.841, 6.647, 20.754], [7.089, 10.493, 21.236], [0.008, 0.113, 19.08], [3.589, 3.812, 22.765], [3.577, 0.141, 19.168], [7.088, 5.245, 21.237], [3.589, 10.494, 21.243], [6.976, 3.697, 12.754], [7.157, 5.205, 15.119], [3.851, 3.982, 15.466], [3.626, 5.341, 19.159], [3.293, 2.378, 18.04], [1.842, 9.374, 20.945], [8.84, 7.912, 22.334], [5.655, 0.054, 17.02], [3.588, 6.62, 22.709], [0.089, 1.37, 22.709], [5.336, 4.126, 20.943], [3.472, 7.767, 18.291], [7.089, 9.061, 22.762], [8.556, 3.128, 17.579], [7.299, 0.494, 14.651], [5.314, 5.659, 17.105], [6.78, 8.086, 18.14], [0.073, 9.383, 17.409], [7.802, 6.453, 13.093], [0.707, 6.563, 13.741], [5.226, 5.943, 13.661], [0.012, 4.752, 11.037], [10.286, 6.033, 12.424], [1.916, 9.858, 9.891], [0.342, 2.579, 18.538], [7.845, 1.78, 15.506], [9.356, 1.116, 9.257], [2.042, 4.401, 15.121], [8.67, 6.462, 11.138], [0.135, 0.422, 14.594], [1.519, 0.404, 16.74], [8.478, 0.654, 16.814], [3.441, 6.749, 12.385]]}, "structure_after_r2SCAN": {"cell_angstrom": [10.5, 10.5, 28.0], "elements": "O O O O O O O O O Si O O Si Si O Si Si Si O O O O O O O Si O O O O O Si O O O O O O O O O O Si Si Si O Si O O O Si O O O Si Si O O Si Si Si O Si O Si Si O O Si O Si Si O Hf O O Hf Hf Hf O O Hf Hf O O O O Hf O O O O Hf Hf Hf Hf Hf O O O O Hf Hf O O O Hf O Hf O O O Hf Hf O O Hf O O Hf O Hf O O O Hf Hf O O O O O O Hf O O O O O O O O O O Li O V O Li O O O V Li Li Li O O O Li", "tags": "0110111011010100010100100010011100100001110011011111110100010000010011112111221212211112112211111122211222221222112122222212122111112212221211111111111111111111", "positions_angstrom": [[2.528, 2.356, 7.773], [4.62, 2.637, 12.928], [6.799, 9.892, 12.064], [9.384, 2.866, 5.5], [2.764, 1.555, 11.449], [8.467, 1.488, 12.13], [1.093, 2.941, 15.579], [5.701, 1.542, 8.158], [2.694, 1.296, 14.144], [1.682, 8.202, 9.871], [9.777, 0.232, 5.77], [0.906, 8.444, 13.872], [1.121, 2.605, 8.547], [0.233, 9.841, 13.394], [4.651, 5.591, 5.231], [5.046, 5.304, 8.385], [5.757, 1.38, 6.546], [9.136, 8.865, 9.61], [10.267, 6.33, 7.586], [9.182, 9.507, 13.048], [6.161, 8.542, 7.888], [0.676, 4.146, 8.391], [5.277, 9.072, 10.277], [8.3, 8.687, 6.218], [2.06, 7.514, 8.371], [2.782, 2.344, 6.154], [10.514, 5.619, 14.744], [6.246, 7.569, 5.445], [6.214, 5.723, 7.353], [7.76, 7.936, 9.758], [10.482, 8.086, 9.992], [8.108, 2.954, 11.586], [2.756, 3.814, 5.467], [6.211, 10.37, 6.071], [7.562, 2.682, 10.02], [10.495, 1.789, 7.706], [9.468, 9.701, 8.225], [2.093, 6.323, 6.061], [4.251, 1.66, 5.932], [5.5, 1.291, 10.595], [0.858, 1.809, 9.943], [9.484, 3.767, 11.845], [6.706, 8.83, 6.391], [8.045, 3.649, 6.087], [5.444, 10.325, 11.326], [4.346, 10.447, 12.503], [3.29, 5.213, 6.049], [6.745, 8.054, 14.847], [8.86, 10.173, 10.519], [5.249, 6.58, 9.436], [3.624, 1.396, 12.841], [5.368, 3.909, 9.249], [6.584, 2.973, 15.454], [9.018, 3.034, 14.534], [1.117, 7.121, 7.1], [8.294, 10.414, 12.074], [1.428, 1.684, 5.506], [7.371, 4.934, 5.258], [9.78, 4.975, 8.352], [1.648, 0.599, 10.804], [6.162, 5.963, 5.748], [6.855, 2.518, 6.11], [9.676, 9.382, 6.654], [8.59, 4.231, 7.527], [10.389, 1.69, 6.074], [6.101, 7.993, 9.39], [3.717, 4.89, 7.579], [0.492, 8.458, 6.408], [1.448, 1.404, 15.21], [9.29, 5.342, 9.784], [6.001, 2.411, 9.514], [6.762, 6.693, 14.005], [3.759, 9.161, 22.521], [8.972, 4.865, 13.52], [0.292, 5.397, 18.851], [2.048, 5.221, 16.911], [2.01, 2.761, 22.091], [2.011, 8.01, 22.088], [7.24, 4.634, 17.049], [7.262, 6.72, 22.457], [2.406, 7.49, 11.051], [3.759, 5.346, 20.99], [5.51, 8.009, 22.089], [9.076, 5.696, 16.908], [9.075, 8.636, 16.758], [5.837, 3.316, 17.87], [7.267, 5.682, 18.811], [0.264, 10.596, 20.99], [0.477, 7.893, 18.216], [2.364, 5.992, 13.558], [0.258, 3.911, 22.514], [5.509, 9.476, 20.701], [0.162, 4.26, 17.15], [5.395, 1.33, 18.275], [5.382, 7.024, 18.415], [2.02, 1.216, 18.373], [4.01, 4.274, 17.214], [7.306, 0.678, 18.905], [0.261, 6.722, 22.457], [3.761, 1.471, 22.463], [2.011, 4.225, 20.699], [7.31, 9.421, 16.255], [5.517, 4.039, 14.003], [9.012, 9.48, 20.697], [2.012, 1.498, 20.509], [9.013, 6.751, 20.503], [9.01, 2.759, 22.084], [0.261, 9.163, 22.515], [9.143, 1.505, 18.414], [7.257, 3.909, 22.51], [5.507, 1.497, 20.503], [7.261, 1.47, 22.454], [9.048, 7.209, 18.193], [2.038, 6.732, 18.397], [5.51, 6.748, 20.505], [0.817, 10.422, 11.99], [5.508, 2.76, 22.084], [9.01, 4.228, 20.696], [9.016, 1.5, 20.501], [0.26, 5.345, 20.989], [2.013, 6.747, 20.505], [7.26, 10.593, 20.988], [0.173, 0.204, 18.826], [3.76, 3.912, 22.516], [3.753, 0.245, 18.916], [7.259, 5.345, 20.988], [3.76, 10.594, 20.994], [7.12, 3.789, 12.547], [7.295, 5.321, 14.879], [4.001, 4.084, 15.232], [3.799, 5.438, 18.91], [3.454, 2.467, 17.768], [2.013, 9.474, 20.697], [9.012, 8.012, 22.085], [5.839, 0.208, 16.747], [3.76, 6.72, 22.46], [0.26, 1.47, 22.46], [5.508, 4.226, 20.694], [3.642, 7.855, 18.037], [7.261, 9.161, 22.514], [8.704, 3.203, 17.336], [7.457, 0.646, 14.393], [5.482, 5.751, 16.853], [6.926, 8.19, 17.898], [0.243, 9.475, 17.173], [7.935, 6.553, 12.865], [0.866, 6.648, 13.611], [5.36, 6.065, 13.427], [0.138, 4.882, 10.936], [10.431, 6.139, 12.296], [1.961, 9.872, 9.772], [0.5, 2.673, 18.304], [7.98, 1.896, 15.314], [9.392, 1.101, 9.285], [2.191, 4.491, 14.942], [8.687, 6.526, 11.07], [0.256, 0.547, 14.45], [1.697, 0.495, 16.529], [8.628, 0.738, 16.57], [3.636, 6.845, 12.332]]}, "run_times": ["melt and quench of 2 cells with the learned potential PET-MAD, 64 runs (160 atoms): 2,052 to 5,844 s each on 4 vCPUs (AMD EPYC, Intel Xeon).", "r²SCAN relaxation, 127 runs (160 atoms): 99 to 671 s each on 16 vCPUs (AMD EPYC, Intel Xeon).", "HSE06 single point, 4 runs (160 atoms): 463 to 882 s each on 16 vCPUs (AMD EPYC, Intel Xeon)."]}